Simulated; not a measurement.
{"material": "amorphous SiO₂/largely crystalline HfO₂ with an oxide layer of 75% Pm and 25% Pb", "family": "dipole layers between amorphous silica and largely crystalline hafnia", "design": {"dopant": "Pm", "codopant": "Pb", "share": 25}, "added_cations_1e14_per_cm2": {"Pb": 1.81, "Pm": 5.44}, "method": "Learned potentials made this structure. NEP89 quenched the two films, and PET-MAD relaxed them, and then, with every mass set to 25 u, melted the middle of the stack at 5000 K, held it at 3200 K for 4.5 ps, cooled it to 1400 K in 9 ps and then to 100 K, and relaxed it. r²SCAN in our DFT code at 500 eV (PAW, Γ point, dipole correction) then relaxed it for up to 12 steps, towards 0.12 eV/Å. Atoms tagged 0 stayed where the potentials put them, and those tagged 2 moved as one body. The undoped stacks' and crystalline oxides' values were calculated beforehand in our DFT code, with the same PAW files. A threshold shift is the vacuum step of a blank, which is the same stack with a layer of HfO₂, less this stack's. The learned potential is poor for open 4f shells, so it melted La in place of Pm, and only the DFT relaxation tells the two apart. There Pm is trivalent, with its 4f electrons held in the core, so their levels are left out of the gap.", "check_against_measurements": "This method missed its check: for six elements, differences between mean shifts were 0.32 V off, where 0.25 was allowed and predicting no change gives 0.44. That supports a large change's direction, and not its size. The other quantities are unchecked. No measured shift was compared for Pb. No measured shift was compared for Pm.", "limits": "There is no silicon channel, gate metal or fixed charge, and the layer was put at the interface by hand. The potentials have no explicit long-range electrostatics. PET-MAD's energies favour large dipoles more than r²SCAN's do, so it probably exaggerates differences between layers. The slab's free faces can set its gap. The melt's height is fixed by an assumed volume for each oxide, which the added thickness mostly repeats.", "note": "This is one small glass. Its step scatters from glass to glass by 0.6 to 1.2 V, depending on the layer, so only the mean of many is a prediction. A state's shares are as our DFT code divides it among the atoms, and another division would give other shares.", "caution": "Some of these results are doubtful; see the notes after them.", "zero_of_the_shifts": "The blank only adds HfO₂ to HfO₂, which should shift nothing, yet its vacuum step lies 0.26 ± 0.05 V from that of the stack with no layer, for an unknown cause. So the zero of these shifts is unsure by about that much, and those from the blank were mostly more negative than the measured ones.", "threshold_shift_of_all_cells_V": {"mean": -0.621, "standard_error": 0.069, "cells": 128, "mean_from_the_stack_with_no_layer": -0.356}, "r2SCAN": {"vacuum_step_hafnia_less_silica_eV": -1.215, "slab_gap_eV": 3.71, "highest_filled_state_shares": {"O": 0.68, "Si": 0.02, "Hf": 0.02, "Pb": 0.26, "Pm": 0.02}, "lowest_empty_state_shares": {"O": 0.52, "Si": 0.01, "Hf": 0.36, "Pb": 0.0, "Pm": 0.11}, "threshold_shift_V": -0.425, "largest_force_left_eV_per_angstrom": 0.061, "dopants": {"Pb": {"effective_coordination_number": 3.22, "oxygen_bond_angstrom": 2.265, "share_of_its_oxygens_on_Si": 0.6, "share_of_its_oxygens_on_Hf": 0.4}, "Pm": {"effective_coordination_number": 5.43, "oxygen_bond_angstrom": 2.396, "share_of_its_oxygens_on_Si": 0.56, "share_of_its_oxygens_on_Hf": 0.6}}, "Si_O_Si_bridges": 39, "oxygens_on_one_Si": 18, "O_O_bonds": 0}, "HSE06_on_that_structure": {"vacuum_step_hafnia_less_silica_eV": -1.342, "slab_gap_eV": 4.457}, "structure_from_the_learned_potentials": {"cell_angstrom": [10.5, 10.5, 29.0], "elements": "O O Si O Si O Si O O O O Si O Si O O Si O O O O O O Si O O O O Si O O O Si Si Si O O Si O O Si O Si O O Si Si O O Si O Si Si O Si Si O O O O O O O O O O O Si O O Si Si O O Hf Hf O O O Hf Hf O O O O Hf Hf O Hf O Hf Hf O O O O O O O Hf Hf O O O O O O O O O Hf Hf O O O Hf Hf O O Hf O Hf O O O O Hf O Hf Hf O Hf Hf O O O O O Hf O Hf O O O O O Pb Pm O Pm O Pm Pm O O Pm O O Pb O O O Pm", "tags": "0000110011101101010100000011000010000101101100111010111101000110010010101112212211121221222121112122111121111221121212222122211122211222121212211111111111111111111", "positions_angstrom": [[2.664, 7.051, 7.228], [5.564, 3.476, 7.699], [6.219, 0.589, 6.729], [2.446, 10.055, 8.639], [1.122, 5.504, 13.07], [7.377, 10.078, 9.983], [6.163, 3.412, 6.198], [1.375, 8.033, 5.195], [5.47, 6.602, 14.814], [6.367, 6.688, 9.584], [2.291, 8.926, 12.609], [8.824, 4.387, 7.016], [0.656, 6.796, 12.089], [4.655, 2.388, 11.351], [7.292, 1.156, 7.841], [2.567, 5.821, 13.716], [5.41, 6.345, 5.705], [3.798, 6.952, 9.649], [6.736, 7.254, 5.396], [9.792, 0.043, 9.12], [0.376, 8.959, 7.446], [8.032, 5.595, 7.696], [9.531, 3.603, 8.257], [0.558, 3.048, 8.279], [3.46, 4.846, 8.277], [6.916, 9.828, 5.994], [8.792, 3.272, 12.56], [5.52, 3.155, 12.454], [0.179, 8.973, 5.848], [4.008, 6.889, 5.011], [3.392, 2.081, 8.299], [5.607, 4.732, 5.381], [1.489, 2.753, 11.404], [7.649, 8.38, 6.186], [3.836, 6.4, 8.155], [9.908, 4.815, 5.876], [5.872, 1.86, 5.732], [7.018, 6.266, 15.149], [5.21, 6.528, 7.304], [0.89, 8.768, 10.222], [6.114, 10.013, 11.013], [7.77, 8.082, 7.797], [5.152, 7.293, 10.47], [8.794, 6.902, 10.072], [9.162, 8.438, 5.549], [3.307, 0.58, 7.677], [7.809, 6.812, 8.81], [7.46, 4.844, 14.519], [0.724, 1.545, 12.159], [0.934, 4.253, 5.77], [10.204, 9.101, 12.601], [4.21, 3.451, 8.563], [8.242, 0.709, 9.14], [5.303, 0.915, 11.106], [0.748, 9.665, 8.865], [1.837, 2.669, 15.88], [0.987, 2.714, 5.149], [4.794, 3.371, 10.062], [1.383, 4.032, 7.3], [1.86, 5.415, 5.137], [4.829, 0.07, 7.425], [1.094, 2.903, 9.803], [8.281, 2.026, 10.06], [2.594, 0.757, 6.222], [7.766, 3.491, 6.217], [6.426, 0.417, 16.064], [0.278, 0.039, 5.341], [2.464, 6.873, 5.608], [5.052, 8.926, 10.463], [0.528, 1.597, 7.53], [0.981, 8.398, 11.826], [1.073, 1.298, 6.0], [2.579, 3.334, 19.66], [4.854, 5.417, 18.118], [8.834, 5.171, 19.887], [2.493, 8.746, 23.568], [1.023, 8.748, 22.175], [0.458, 2.608, 15.064], [8.994, 8.757, 21.968], [2.495, 1.744, 23.568], [9.125, 3.506, 14.492], [8.883, 0.524, 18.248], [8.837, 1.382, 14.366], [1.348, 10.497, 23.989], [10.203, 0.029, 20.345], [2.494, 5.242, 23.566], [10.411, 3.495, 22.453], [5.013, 3.408, 20.277], [7.748, 5.247, 23.552], [3.792, 6.994, 23.938], [5.157, 6.996, 22.462], [3.8, 1.756, 19.756], [3.791, 10.495, 23.943], [7.958, 8.169, 18.418], [2.058, 1.158, 16.603], [0.361, 2.128, 18.449], [8.994, 1.746, 21.97], [3.722, 10.258, 14.748], [1.026, 5.244, 22.17], [5.155, 10.496, 22.465], [3.814, 5.141, 19.831], [0.188, 8.705, 18.337], [8.095, 7.415, 14.699], [10.273, 10.2, 16.108], [3.74, 8.75, 21.982], [7.074, 5.878, 19.62], [10.319, 3.667, 20.346], [7.946, 3.262, 19.435], [2.49, 10.461, 19.172], [6.27, 8.747, 22.169], [5.158, 3.495, 22.462], [1.067, 4.208, 18.604], [9.856, 5.338, 18.119], [6.272, 1.744, 22.176], [2.097, 5.813, 19.179], [10.413, 6.996, 22.451], [3.817, 9.01, 19.764], [9.045, 6.999, 23.92], [6.601, 10.494, 23.987], [7.747, 8.747, 23.554], [8.998, 5.248, 21.967], [9.301, 8.762, 19.77], [1.347, 3.496, 23.989], [9.043, 10.499, 23.931], [3.744, 1.743, 21.982], [4.918, 0.014, 20.35], [0.687, 0.195, 17.894], [9.894, 6.966, 20.364], [7.749, 1.745, 23.558], [10.409, 10.499, 22.455], [3.792, 3.491, 23.938], [4.577, 1.204, 15.984], [9.32, 1.875, 19.751], [6.272, 5.247, 22.168], [6.602, 3.499, 23.983], [1.35, 6.993, 23.984], [4.71, 7.06, 20.264], [9.042, 3.498, 23.924], [8.345, 0.877, 16.209], [3.744, 5.242, 21.982], [6.076, 7.054, 18.383], [1.026, 1.747, 22.173], [6.603, 6.998, 23.982], [8.311, 2.846, 16.407], [10.375, 5.22, 14.102], [1.278, 4.208, 12.063], [7.544, 3.953, 10.91], [8.417, 7.664, 12.264], [5.382, 3.001, 15.696], [4.438, 8.385, 13.56], [3.061, 2.305, 11.621], [1.392, 0.282, 14.14], [6.361, 3.608, 17.716], [5.271, 6.765, 11.972], [3.041, 2.494, 14.791], [4.473, 4.426, 14.101], [1.939, 3.945, 16.836], [4.806, 8.594, 18.153], [8.953, 0.961, 12.164], [6.634, 9.371, 12.417], [4.625, 1.743, 17.963], [7.184, 6.19, 16.793], [9.484, 7.313, 16.786]]}, "structure_after_r2SCAN": {"cell_angstrom": [10.5, 10.5, 29.0], "elements": "O O Si O Si O Si O O O O Si O Si O O Si O O O O O O Si O O O O Si O O O Si Si Si O O Si O O Si O Si O O Si Si O O Si O Si Si O Si Si O O O O O O O O O O O Si O O Si Si O O Hf Hf O O O Hf Hf O O O O Hf Hf O Hf O Hf Hf O O O O O O O Hf Hf O O O O O O O O O Hf Hf O O O Hf Hf O O Hf O Hf O O O O Hf O Hf Hf O Hf Hf O O O O O Hf O Hf O O O O O Pb Pm O Pm O Pm Pm O O Pm O O Pb O O O Pm", "tags": "0000110011101101010100000011000010000101101100111010111101000110010010101112212211121221222121112122111121111221121212222122211122211222121212211111111111111111111", "positions_angstrom": [[2.664, 7.051, 7.228], [5.564, 3.476, 7.699], [6.219, 0.589, 6.729], [2.446, 10.055, 8.639], [1.434, 5.635, 12.978], [7.453, 10.014, 9.932], [6.163, 3.412, 6.198], [1.375, 8.033, 5.195], [5.869, 6.91, 14.62], [6.39, 6.659, 9.585], [2.705, 9.057, 12.434], [8.824, 4.387, 7.016], [1.003, 6.92, 11.993], [4.778, 2.4, 11.299], [7.292, 1.156, 7.841], [2.849, 5.95, 13.665], [5.41, 6.345, 5.705], [3.822, 6.986, 9.634], [6.736, 7.254, 5.396], [9.817, 0.054, 9.101], [0.376, 8.959, 7.446], [8.032, 5.595, 7.696], [9.531, 3.603, 8.257], [0.558, 3.048, 8.279], [3.46, 4.846, 8.277], [6.916, 9.828, 5.994], [9.128, 3.388, 12.282], [5.696, 3.158, 12.362], [0.179, 8.973, 5.848], [4.008, 6.889, 5.011], [3.392, 2.081, 8.299], [5.607, 4.732, 5.381], [1.658, 2.841, 11.342], [7.649, 8.38, 6.186], [3.836, 6.4, 8.155], [9.908, 4.815, 5.876], [5.872, 1.86, 5.732], [7.435, 6.504, 14.764], [5.21, 6.528, 7.304], [0.906, 8.852, 10.246], [6.198, 10.023, 10.963], [7.77, 8.082, 7.797], [5.177, 7.237, 10.487], [8.836, 6.978, 10.046], [9.162, 8.438, 5.549], [3.307, 0.58, 7.677], [7.826, 6.82, 8.811], [7.754, 5.095, 14.049], [0.89, 1.618, 12.062], [0.934, 4.253, 5.77], [10.683, 9.258, 12.736], [4.21, 3.451, 8.563], [8.265, 0.706, 9.107], [5.407, 0.924, 11.0], [0.769, 9.683, 8.85], [2.242, 2.996, 15.407], [0.987, 2.714, 5.149], [4.842, 3.416, 10.035], [1.383, 4.032, 7.3], [1.86, 5.415, 5.137], [4.829, 0.07, 7.425], [1.15, 2.959, 9.775], [8.274, 2.014, 10.027], [2.594, 0.757, 6.222], [7.766, 3.491, 6.217], [6.768, 0.742, 15.666], [0.278, 0.039, 5.341], [2.464, 6.873, 5.608], [5.139, 8.878, 10.552], [0.528, 1.597, 7.53], [1.332, 8.513, 11.812], [1.073, 1.298, 6.0], [3.01, 3.719, 19.167], [5.343, 5.781, 17.642], [9.286, 5.621, 19.382], [2.967, 9.171, 23.049], [1.497, 9.174, 21.656], [0.834, 2.828, 14.667], [9.468, 9.182, 21.448], [2.969, 2.17, 23.048], [9.433, 3.73, 14.221], [9.134, 0.794, 17.984], [9.126, 1.63, 14.121], [1.822, 10.923, 23.47], [10.747, 0.444, 19.819], [2.968, 5.668, 23.046], [10.885, 3.921, 21.933], [5.472, 3.821, 19.749], [8.222, 5.673, 23.033], [4.266, 7.42, 23.419], [5.631, 7.422, 21.943], [4.246, 2.16, 19.283], [4.265, 10.921, 23.424], [8.419, 8.556, 17.803], [2.537, 1.518, 16.187], [0.696, 2.492, 17.918], [9.468, 2.172, 21.451], [4.071, 10.544, 14.423], [1.5, 5.67, 21.65], [5.629, 10.922, 21.946], [4.254, 5.553, 19.321], [0.633, 9.07, 17.854], [8.501, 7.654, 14.274], [10.721, 10.577, 15.76], [4.214, 9.176, 21.463], [7.556, 6.432, 19.223], [10.773, 4.08, 19.83], [8.377, 3.729, 18.967], [2.983, 10.862, 18.699], [6.743, 9.173, 21.65], [5.632, 3.921, 21.943], [1.506, 4.6, 18.106], [10.325, 5.76, 17.616], [6.746, 2.17, 21.656], [2.557, 6.204, 18.627], [10.887, 7.422, 21.932], [4.324, 9.411, 19.252], [9.518, 7.425, 23.401], [7.075, 10.92, 23.468], [8.22, 9.173, 23.035], [9.471, 5.674, 21.448], [9.724, 9.212, 19.214], [1.821, 3.922, 23.47], [9.517, 10.925, 23.412], [4.218, 2.169, 21.462], [5.408, 0.426, 19.844], [1.195, 0.574, 17.519], [10.334, 7.409, 19.853], [8.223, 2.171, 23.039], [10.883, 10.925, 21.936], [4.266, 3.917, 23.419], [4.954, 1.604, 15.546], [9.701, 2.291, 19.266], [6.746, 5.673, 21.649], [7.076, 3.925, 23.464], [1.824, 7.419, 23.464], [5.149, 7.466, 19.749], [9.516, 3.923, 23.404], [8.66, 1.138, 15.945], [4.217, 5.668, 21.463], [6.561, 7.42, 17.86], [1.499, 2.173, 21.654], [7.077, 7.424, 23.463], [8.632, 3.117, 16.117], [10.67, 5.413, 13.995], [1.569, 4.315, 11.986], [7.644, 4.035, 10.833], [8.799, 8.17, 12.016], [5.772, 3.413, 15.336], [4.75, 8.592, 13.433], [3.185, 2.259, 11.525], [1.76, 0.474, 13.916], [6.708, 3.934, 17.334], [5.21, 6.657, 11.966], [3.463, 2.854, 14.346], [4.861, 4.8, 13.759], [2.355, 4.27, 16.362], [5.304, 8.986, 17.645], [9.209, 1.084, 12.022], [6.768, 9.45, 12.382], [5.101, 2.139, 17.522], [7.732, 6.397, 16.387], [9.906, 7.63, 16.315]]}, "notes_on_the_results": {"known_limit": "Where our DFT code holds a lanthanide's 4f shell in the core, it uses pslibrary's PAW files with an added f projector. That projector was set by agreement with VASP, so a repeat in VASP isn't wholly independent. "}, "run_times": ["melt and quench of 2 cells with the learned potential PET-MAD, 64 runs (163 atoms): 2,333 to 4,987 s each on 4 vCPUs (AMD EPYC, Intel Xeon).", "r²SCAN relaxation in our DFT code, 128 runs (163 atoms): 156 to 1,598 s each on 16 vCPUs (AMD EPYC, Intel Xeon).", "HSE06 single point in our DFT code, 4 runs (163 atoms): 1,265 to 1,348 s each on 16 vCPUs (AMD EPYC, Intel Xeon)."]}